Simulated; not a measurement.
{"formula": "LaAu2ZnSi", "space_group": "I-4m2", "property": "Bader charges", "method": {"name": "r²SCAN, with Bader's analysis of the density", "program": "our DFT code", "known_error": "In our tests on over 100 crystals, our DFT code's and VASP's mean charges of an element differed by 0.01 e in the median, and by about 0.3 e at most, in perchlorates, where our DFT code's match a calculation with all the electrons."}, "notes": ["A Bader charge is not an oxidation state: in a salt it's usually smaller, and in an alloy it also counts how the atoms share the space.", "Our own script averages the atoms' charges, and gives any maximum of the density on a bond between two like atoms of a non-metal or metalloid to those atoms.", "Electrons between the atoms, as in an electride, count as an atom's unless the density has a maximum there.", "The values leave out spin–orbit coupling."], "values": {"mean_charges_e": {"La": 1.68, "Au": -1.2, "Zn": 0.35, "Si": 0.36}, "mean_basin_volumes_Å3": {"La": 22.3, "Au": 24.9, "Zn": 13.8, "Si": 15.9}}, "structure": {"cell": {"a": 4.403, "c": 10.494}, "sites": [["La", "2a", 0, 0, 0], ["Au", "4e", 0, 0, 0.3688], ["Zn", "2c", 0, 0.5, 0.25], ["Si", "2d", 0, 0.5, 0.75]], "relaxed_in": "r²SCAN", "starting_structure": "a calculated one from the Open Quantum Materials Database"}, "ground_state": {"method": "r²SCAN", "program": "our DFT code", "energy_above_hull_meV_per_atom": 52, "magnetic_order": "none"}, "run_times": {"this_property": ["Our DFT code, r²SCAN single point with Bader charges (5 atoms, 864 k-points): 24 s on 4 vCPUs (Intel Xeon)."]}}